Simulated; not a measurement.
{"title": "the dangling bond of (*Ge)₃Ge• taking F from CHF₃, on Ge(111), with one H on each top Ge atom", "sort": "a dangling bond's halogenation", "process": "chemical etching, by neutral molecules or atoms in a vacuum, with no ions, light or solvent", "equation": "(*Ge)₃Ge• + CHF₃(g) → (*Ge)₃GeF + CHF₂(g)", "notation": "A star marks an atom that is bound to the rest of the solid, a dot a dangling bond, and (g) one molecule or atom in the gas.", "surface": "Ge(111), with one H on each top Ge atom. On the reacting Ge atom, H was taken off, which leaves a dangling bond.", "molecules": ["CHF₃, trifluoromethane"], "series": [{"series": "A dangling bond takes a halogen from a molecule (the surface: Ge(111), with one H on each top Ge atom; the site: 1; the atom's end groups: none; the atom's bonds to the solid: 3)", "what_changes": "the etchant", "here": "CHF₃"}, {"series": "A dangling bond takes a halogen from a molecule (the etchant: CHF₃; the atom's end groups: none; the atom's bonds to the solid: 3)", "what_changes": "the surface and its site", "here": "Ge(111), with one H on each top Ge atom; site 1; (*Ge)₃Ge"}], "method": {"slab": "The slab was cut from the bulk crystal, with 3 bilayers and an H-capped back. The lowest bilayer and its H are held. For this record DFT relaxed all but the 27 held atoms of the slab's 71 (Ge₅₄H₁₇), in a periodic cell of 12.00 by 12.00 Å at 120° (1.25 nm²) that is 27.5 Å high. The cell's sides and the held atoms' places were set beforehand, with our DFT code, another plane-wave PAW code.", "dft": "Plane-wave PAW DFT in VASP 6.6.1, with a cutoff of 500 eV, a 2×2 mesh of k-points shifted from Γ by 0.5 and 0.5 of a step, Gaussian smearing of 0.01 eV and a dipole correction. Each gas is one molecule in a box, at the same cutoff. The PAW datasets are VASP's C_GW_new, F_GW_new, Ge_GW, Ge_d and H_GW, whose projectors are applied in real space on slabs. Of an element's two, the one with the d shell as valence is for its atoms in the bonds that the search named, those that leave, those bound to N, O or F before the step, and a gas's. Structures were converged on r²SCAN+rVV10's own forces, to 0.045 eV/Å unless a doubt says otherwise, by our optimiser, in which a learned potential only chooses the next point. Each energy is then a single point from a fresh start, with its total moment held at a whole number. Where a closed shell on a slab had orbitals that polarise easily, or a narrow gap, a start with opposed moments was tried too, and a triplet if that won, if the gap was narrow or, in r²SCAN+rVV10, if one atom had filled and empty levels close together. A molecule with a small gap was tried at other total moments. Other methods began from r²SCAN+rVV10's moments, and on a slab kept an open shell's total. The lowest state is given, and that search can miss a lower one. The values in HSE06-D3(BJ), rev-vdW-DF2 and RPBE are such single points on r²SCAN+rVV10's structures, and not those methods' own minima or saddles. RPBE has no dispersion term, so can put a state that dispersion binds, as it does a large adsorbed molecule, far too high. Short launches in RPBE start each run, seed its spins, and print the charges of r²SCAN+rVV10's orbitals, which they then hold still. Their energies and forces, of which VASP can warn, aren't used. HSE06's exact exchange is on VASP's coarser grid (PRECFOCK = Fast), which by an estimate puts about 1% of such cases off by 0.02 to 0.05 eV, or over 10% of a small value.", "search": "Paths were searched with the potential PET-MAD (PET-MAD-S 1.6, learned from r²SCAN without spin), with D3(BJ) added. From 1 choice of reacting atoms it relaxed 112 poses with the bonds half made, tried to climb from 16 of them to saddles, and drove the bonds from 10 other starts, and found 12 paths, repeats included. One of the lowest paths was then tried in DFT. Each saddle has a negative curvature in DFT, and was followed down on both sides. A lower path, or another reaction altogether, may exist. Any barrier between the gas and the path's start wasn't searched for in DFT. Beside those counts, a second search from 40 new starts, with another learned potential, offered DFT one further path. The path that is given came from it. The lowest product was also sought by a second search, from new starts.", "clusters": "A value “on a cluster” is the slab's in HSE06-D3(BJ), plus the named method's less HSE06-D3(BJ)'s on CH10F3Ge4, which is cut from each structure around the reacting atoms, with H on its 9 cut bonds. A gas is its own cluster. Those runs are PySCF's, all-electron and scalar-relativistic (X2C), with density fitting and no counterpoise correction. The functionals are in x2c-TZVPPall with added diffuse functions, and the VV10 and rVV10 terms are evaluated on densities that were converged without them. Whatever the cluster leaves out, such as most of a molecule's binding by dispersion, stays the hybrid's. As a test of the cut, the change from r²SCAN+rVV10 to HSE06-D3(BJ) in the barrier differs by 0.02 eV between cluster and slab, or 2% of that value. In six steps of deposition, ωB97M-V's values on a cluster lay a mean 0.07 eV (6%) from its values on the whole slab in our DFT code, mostly binding more, and 0.19 eV (25%) for one adsorption.", "zero_point_terms": "They are harmonic, from the vibrations of 9 atoms at and around the reacting bonds, with all the others held. DFT's are from central differences of 0.03 Å, which soften the turning of an X–H, so that a free H₂'s or HF's reads up to about 200i cm⁻¹. "}, "known_errors": ["For five abstractions of H from silanes and germane by H or Br atoms in the gas, whose measured activation energies are 0.03 to 0.22 eV, r²SCAN+rVV10 and HSE06-D3(BJ) gave no barrier, and CCSD(T) on r²SCAN+rVV10's paths was 67% too low, so all missed our mark. These checks, and any counts of repeated searches, are from calculations in our DFT code, another code. The quickest 26 of 28 steps that were searched afresh in both codes had the same sort of outcome, though in one a search found only a part of the path. Their r²SCAN+rVV10 barriers and other energies differed by a mean 0.018 eV (under 2%), and by at most 0.05 eV but for two reaction energies (0.13 and 0.28 eV), whose searches probably found different products. The other 2 weren't compared.", "In a random 44 steps with a whole barrier, a harder search from another seed moved that by a mean 0.04 eV (3%), and lowered no highest saddle by over 0.05 eV, but in two it found only a barrier 0.3 or 0.5 eV (5 or 48%) higher. Of eight with a partial or stray path, it lowered one by 1.05 eV (75% of those barriers' mean). Of 11 with no barrier, it gave a saddle in one. ", "Energies are electronic ones, extrapolated to no smearing, with no zero-point, thermal or entropy terms and no spin–orbit coupling. They hold for this slab and coverage, and the slab's size wasn't varied for this case."], "doubts": ["Semilocal DFT spreads an unpaired electron too widely, which usually lowers a radical's barriers, and can remove them."], "reacting_bonds": {"mechanism_searched": "The reacting Ge atom takes F from the molecule, whose rest leaves as a radical. Its taking H instead wasn't searched, and may be easier.", "site_and_mechanism": "directly", "bonds_to_form": ["Ge46–F74"], "bonds_to_break": ["F74–C72"]}, "outcome": "One saddle was found on the path.", "values": [{"quantity": "barrier", "definition": "The energy of the saddle less that of the path's start.", "eV": {"r²SCAN+rVV10": 1.39, "HSE06-D3(BJ)": 1.63, "rev-vdW-DF2": 1.19, "RPBE": 1.17, "ωB97M-V on a cluster": 1.83}, "agreement": "The slab's 3 methods with dispersion span 0.44 eV, or 32% of r²SCAN+rVV10's value.", "zero_point_term_to_add_eV": {"r²SCAN+rVV10": -0.09}}, {"quantity": "saddle's energy from the gas", "definition": "The energy of the saddle less that of the reactants apart. It's negative where the saddle lies below the gas's level.", "eV": {"r²SCAN+rVV10": 1.23, "HSE06-D3(BJ)": 1.51, "rev-vdW-DF2": 1.06, "RPBE": 1.28, "ωB97M-V on a cluster": 1.71}, "agreement": "The slab's 3 methods with dispersion agree on the sign, and span 0.45 eV, or 37% of r²SCAN+rVV10's value. RPBE, without dispersion, has the same sign as r²SCAN+rVV10.", "zero_point_term_to_add_eV": {"r²SCAN+rVV10": -0.08}}, {"quantity": "reverse barrier", "definition": "The energy of the saddle less that of the path's end.", "eV": {"r²SCAN+rVV10": 0.76, "HSE06-D3(BJ)": 0.9, "rev-vdW-DF2": 0.48, "RPBE": 0.67, "ωB97M-V on a cluster": 1.09}, "agreement": "The slab's 3 methods with dispersion span 0.42 eV, or 55% of r²SCAN+rVV10's value.", "zero_point_term_to_add_eV": {"r²SCAN+rVV10": 0.01}}, {"quantity": "largest rise", "definition": "Each method's own largest rise from one state to a later one, between the reactants and the products, among the states that it calculated. In r²SCAN+rVV10 it's from the path's start to the saddle.", "eV": {"r²SCAN+rVV10": 1.39, "HSE06-D3(BJ)": 1.63, "rev-vdW-DF2": 1.19, "RPBE": 1.28, "ωB97M-V on a cluster": 1.83}, "agreement": "The slab's 3 methods with dispersion span 0.44 eV, or 32% of r²SCAN+rVV10's value.", "zero_point_term_to_add_eV": {"r²SCAN+rVV10": -0.09}}, {"quantity": "adsorption energy", "definition": "The energy of the path's start less that of the reactants apart. It's negative where the gas binds, before it reacts. Only places near the reacting sites were searched.", "eV": {"r²SCAN+rVV10": -0.15, "HSE06-D3(BJ)": -0.12, "rev-vdW-DF2": -0.13, "RPBE": 0.11, "ωB97M-V on a cluster": -0.12}, "agreement": "The slab's 3 methods with dispersion agree on the sign, and span 0.03 eV, or 20% of r²SCAN+rVV10's value. RPBE, without dispersion, has the opposite sign to r²SCAN+rVV10.", "zero_point_term_to_add_eV": {"r²SCAN+rVV10": 0.01}}, {"quantity": "reaction energy", "definition": "The energy of the products apart less that of the reactants apart. It's negative where the step releases energy. The surface after was relaxed from this path's end, and may not be in its lowest form.", "eV": {"r²SCAN+rVV10": 0.55, "HSE06-D3(BJ)": 0.67, "rev-vdW-DF2": 0.66, "RPBE": 0.61, "ωB97M-V on a cluster": 0.68}, "agreement": "The slab's 3 methods with dispersion agree on the sign, and span 0.12 eV, or 22% of r²SCAN+rVV10's value. RPBE, without dispersion, has the same sign as r²SCAN+rVV10.", "zero_point_term_to_add_eV": {"r²SCAN+rVV10": -0.1}}, {"quantity": "reaction energy before anything leaves", "definition": "The energy of the path's end less that of the reactants apart.", "eV": {"r²SCAN+rVV10": 0.47, "HSE06-D3(BJ)": 0.6, "rev-vdW-DF2": 0.58, "RPBE": 0.61, "ωB97M-V on a cluster": 0.61}, "agreement": "The slab's 3 methods with dispersion agree on the sign, and span 0.13 eV, or 28% of r²SCAN+rVV10's value. RPBE, without dispersion, has the same sign as r²SCAN+rVV10.", "zero_point_term_to_add_eV": {"r²SCAN+rVV10": -0.09}}, {"quantity": "desorption energy of what leaves", "definition": "The energy of the products apart less that of the path's end. It includes the surface's relaxation afterwards, and no barrier to it was searched for.", "eV": {"r²SCAN+rVV10": 0.08, "HSE06-D3(BJ)": 0.07, "rev-vdW-DF2": 0.08, "RPBE": 0.0, "ωB97M-V on a cluster": 0.07}, "agreement": "The slab's 3 methods with dispersion agree on the sign, and span 0.01 eV.", "zero_point_term_to_add_eV": {"r²SCAN+rVV10": -0.01}}], "rate_constants": {"about": "log₁₀ of rates in s⁻¹ over one saddle at one site, by harmonic transition-state theory. Each takes its method's energies, and r²SCAN+rVV10's quantum vibrations of the atoms that the zero-point terms cover, with those under 50 cm⁻¹ raised to that. The spread is that of the methods with dispersion. It isn't the whole error, since tunnelling, other paths, anharmonic motion and the other atoms' entropy are left out. None is given where a barrier is too low for the theory, or from a molecule that the method binds by under 3kT. They haven't been checked against measurements, and aren't rates of growth or etching.", "tables": [{"of": "From the gas over the saddle. It's for a free site and an ideal gas at 1 Torr, and holds while adsorbed molecules mostly desorb again. None is given where they would mostly fill the site.", "rates": [{"celsius": 25, "log10_per_second": {"r²SCAN+rVV10": -17.8, "HSE06-D3(BJ)": -22.4, "rev-vdW-DF2": -14.8, "RPBE": -18.6, "ωB97M-V on a cluster": -25.8}, "spread_in_decades": 11.0}, {"celsius": 250, "log10_per_second": {"r²SCAN+rVV10": -8.8, "HSE06-D3(BJ)": -11.4, "rev-vdW-DF2": -7.1, "RPBE": -9.2, "ωB97M-V on a cluster": -13.4}, "spread_in_decades": 6.3}, {"celsius": 600, "log10_per_second": {"r²SCAN+rVV10": -3.7, "HSE06-D3(BJ)": -5.3, "rev-vdW-DF2": -2.7, "RPBE": -4.0, "ωB97M-V on a cluster": -6.5}, "spread_in_decades": 3.8}]}, {"of": "From the path's start over the saddle. The molecule can desorb instead, so this doesn't rank gases by how readily they react.", "rates": [{"celsius": 25, "log10_per_second": {"r²SCAN+rVV10": -9.7, "HSE06-D3(BJ)": -13.9, "rev-vdW-DF2": -6.4, "RPBE": null, "ωB97M-V on a cluster": -17.3}, "spread_in_decades": 10.9}, {"celsius": 250, "log10_per_second": {"r²SCAN+rVV10": -0.1, "HSE06-D3(BJ)": null, "rev-vdW-DF2": null, "RPBE": null, "ωB97M-V on a cluster": null}}]}]}, "notes": ["A separate search over sites and conformers found no product of this equation alone that lies more than 0.05 eV below this path's."], "states": {"about": "All of these are r²SCAN+rVV10's, unless a key names another method. An atom's number is its place in the cell, and a bonded neighbour is any atom within about 1.3 times the sum of the covalent radii, which at a saddle can be a mere contact. Energies count from the surface before the step, with any arriving gas far away. An imaginary wavenumber is from DFT's curvature along a direction that the optimiser's model gave, so its size is roughly a lower limit. Stiff vibrations are the harmonic ones above 1300 cm⁻¹, of the atoms around the reacting bonds alone. An atom's moment is that within its Voronoi cell. A slab's gap and edges are those of the whole thin slab at its k-points, surface states and underside included, so they aren't the material's own. Those points omit Γ, so they can overstate even the slab's gap, and serve only to compare states. Where a molecule has no bound empty level, its LUMO is a state of its box. The dipole is the whole cell's, and is positive where its positive end is on top. Bader's charges are left out where their basins were doubtful, and on a slab with covalent bonds between like atoms, where their signs can mislead. Hirshfeld's are on another scale, and are usually several times smaller. ", "in_order": [{"state": "the surface before the step", "is": "a minimum", "bonded_neighbours_Å": {"Ge46": "Ge39 2.44, Ge40 2.44, Ge37 2.44"}, "hirshfeld_charges_e": {"Ge46": 0.01}, "moments_muB": {"cell": 1.0, "Ge46": 0.6}, "gap_eV": {"r²SCAN+rVV10": 0.54, "HSE06-D3(BJ)": 0.88}, "band_edges_from_the_vacuum_eV": {"r²SCAN+rVV10": {"highest_filled": -4.71, "lowest_empty": -4.17}, "HSE06-D3(BJ)": {"highest_filled": -4.88, "lowest_empty": -4.0}}, "dipole_e_Å": -0.03}, {"state": "the arriving gas", "is": "a molecule of CHF₃", "lengths_Å": {"F74–C72": 1.34}, "stiff_vibrations_per_cm": [1368, 1372, 3106], "bonded_neighbours_Å": {"C72": "H73 1.09, F74 1.34, F76 1.34, F75 1.34", "F74": "C72 1.34"}, "hirshfeld_charges_e": {"C72": 0.25, "F74": -0.1}, "homo_lumo_gap_eV": {"r²SCAN+rVV10": 9.81, "HSE06-D3(BJ)": 10.62}}, {"state": "the path's start", "is": "a minimum", "energy_eV": -0.15, "lengths_Å": {"Ge46–F74": 3.62, "F74–C72": 1.34}, "stiff_vibrations_per_cm": [1363, 1367, 3102], "bonded_neighbours_Å": {"Ge46": "Ge39 2.44, Ge40 2.44, Ge37 2.44", "C72": "H73 1.09, F76 1.34, F75 1.34, F74 1.34", "F74": "C72 1.34"}, "hirshfeld_charges_e": {"Ge46": 0.01, "C72": 0.25, "F74": -0.08}, "moments_muB": {"cell": 1.0, "Ge46": 0.57}, "gap_eV": {"r²SCAN+rVV10": 0.59, "HSE06-D3(BJ)": 0.93}, "dipole_e_Å": 0.24}, {"state": "the saddle", "is": "a saddle", "energy_eV": 1.23, "lengths_Å": {"Ge46–F74": 2.05, "F74–C72": 1.8}, "angles_deg": {"C72–F74–Ge46": 177}, "imaginary_wavenumber_per_cm": 602, "stiff_vibrations_per_cm": [1351, 3159], "bonded_neighbours_Å": {"Ge46": "F74 2.05, Ge40 2.43, Ge39 2.43, Ge37 2.44", "C72": "H73 1.09, F75 1.31, F76 1.31", "F74": "Ge46 2.05"}, "hirshfeld_charges_e": {"Ge46": 0.1, "C72": 0.21, "F74": -0.2}, "moments_muB": {"cell": 1.0, "C72": 0.34, "Ge46": 0.26}, "gap_eV": {"r²SCAN+rVV10": 0.8, "HSE06-D3(BJ)": 1.11}, "dipole_e_Å": 0.17}, {"state": "the path's end", "is": "a minimum", "energy_eV": 0.47, "lengths_Å": {"Ge46–F74": 1.77, "F74–C72": 2.94}, "stiff_vibrations_per_cm": [1312, 3092], "bonded_neighbours_Å": {"Ge46": "F74 1.77, Ge39 2.44, Ge40 2.44, Ge37 2.44", "C72": "H73 1.09, F76 1.33, F75 1.33", "F74": "Ge46 1.77"}, "hirshfeld_charges_e": {"Ge46": 0.17, "C72": 0.13, "F74": -0.25}, "moments_muB": {"cell": 1.0, "C72": 0.73}, "gap_eV": {"r²SCAN+rVV10": 1.48, "HSE06-D3(BJ)": 1.81}, "dipole_e_Å": -0.08}, {"state": "the surface after the step", "is": "a minimum", "lengths_Å": {"Ge46–F74": 1.77}, "bonded_neighbours_Å": {"Ge46": "F74 1.77, Ge40 2.44, Ge39 2.44, Ge37 2.44", "F74": "Ge46 1.77"}, "hirshfeld_charges_e": {"Ge46": 0.17, "F74": -0.26}, "gap_eV": {"r²SCAN+rVV10": 1.48, "HSE06-D3(BJ)": 1.81}, "band_edges_from_the_vacuum_eV": {"r²SCAN+rVV10": {"highest_filled": -4.99, "lowest_empty": -3.51}, "HSE06-D3(BJ)": {"highest_filled": -5.17, "lowest_empty": -3.36}}, "dipole_e_Å": -0.22}, {"state": "the leaving gas", "is": "a molecule of CHF₂", "stiff_vibrations_per_cm": [1316, 3105], "bonded_neighbours_Å": {"C72": "H73 1.09, F76 1.33, F75 1.33"}, "hirshfeld_charges_e": {"C72": 0.13}, "moments_muB": {"molecule": 1.0, "C72": 0.74}, "homo_lumo_gap_eV": {"r²SCAN+rVV10": 3.58, "HSE06-D3(BJ)": 4.52}}]}, "structures": {"about": "Positions in Å of the reacting groups and the atoms that hold them, with the vacuum along +z. The minima and saddles are r²SCAN+rVV10's. The slab is periodic in its plane, so two bonded atoms may be printed a cell apart.", "the path's start": "Ge37 2.01 8.08 14.06; Ge39 4.01 4.62 14.08; Ge40 6.00 8.08 14.10; Ge46 4.00 6.92 14.88; C72 5.65 6.82 18.57; H73 6.34 6.80 19.42; F74 5.89 5.79 17.75; F75 5.80 7.96 17.87; F76 4.38 6.75 18.98", "the saddle": "Ge37 2.00 8.08 14.07; Ge39 4.00 4.61 14.06; Ge40 6.01 8.09 14.05; Ge46 4.02 6.92 14.82; C72 4.45 6.83 18.65; H73 5.21 6.07 18.81; F74 4.21 6.85 16.86; F75 4.82 8.06 18.93; F76 3.26 6.56 19.12", "the path's end": "Ge37 1.98 8.10 14.06; Ge39 4.00 4.59 14.06; Ge40 6.03 8.10 14.06; Ge46 4.01 6.92 14.75; C72 4.27 7.07 19.44; H73 4.74 6.57 20.29; F74 4.02 6.91 16.52; F75 4.71 8.31 19.24; F76 2.94 7.03 19.46"}, "run_times": ["search for the step's paths with the learned potential PET-MAD and D3(BJ) (76 atoms): 1,319 s on 16 vCPUs (Intel Xeon).", "starts for a second search with the learned potential PET-MAD and D3(BJ) (76 atoms): 214 s on 8 vCPUs (Intel Xeon).", "searches for saddles and their ends with a learned potential, and not DFT (76 atoms): 27 s on one shared H100.", "single points on a second search's paths with the learned potential PET-MAD and D3(BJ) (76 atoms): 54 s on 4 vCPUs (AMD EPYC).", "search for the lowest product with the learned potential PET-MAD and D3(BJ) (76 atoms): 123 s on 16 vCPUs (AMD EPYC).", "first guesses at the step's saddles with the learned potential PET-MAD and D3(BJ) (76 atoms): 245 s on 16 vCPUs (AMD EPYC).", "relaxations with a learned potential, and not DFT (72 atoms): 4 s on one shared H100.", "checks of the proposed structures with the learned potential PET-MAD and D3(BJ) (76 atoms): 35 s on 8 vCPUs (AMD EPYC).", "single points of a molecule or a capped cluster in HSE06-D3(BJ), ωB97M-V, r²SCAN+rVV10, in a triple-zeta basis, in PySCF, 4 runs (4 to 14 atoms): 31 to 198 s each on 8 vCPUs (AMD EPYC, Intel Xeon).", "single points of a molecule or a capped cluster in HSE06-D3(BJ), ωB97M-V, r²SCAN+rVV10, in a triple-zeta basis, in PySCF, 3 runs (18 atoms): 332 to 386 s each on 16 vCPUs (AMD EPYC, Intel Xeon)."]}